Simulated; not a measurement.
{"formula": "C10H10FNO3S", "space_group": "P-1", "property": "orbital make-up of the electronic states", "method": {"name": "r²SCAN+rVV10, with Löwdin's projections of the states", "program": "our DFT code", "known_error": "In our tests on 61 crystals, our DFT code and VASP agreed within 0.05 eV on a centre and 1 point on a share nine times in ten, but another choice of orbitals often changes a share by 10 to 60% of itself, and typically moves a centre by 0.1 eV, or by 0.3 for an early metal's d and 0.7 for a metal's p."}, "notes": ["Our DFT code projects the states on free atoms' orbitals, made orthogonal by Löwdin's method, and our own script averages over energy, so counts and shares are approximate.", "A shell's centre is the mean energy of the middle 80% of its filled states, over all its element's atoms, and its marks are the means around their 10% and 90% points. Its count includes its share of the bonds, so a formally empty shell has one too.", "Energies are from the valence-band top, and states are counted down to −12 eV. A shell may have gaps between its marks, so its centre is a mean and needn't be a level. Weight in a distant band can pull a mark far out, and the centre too.", "The shares of the highest filled and the lowest empty state are means over any states that are degenerate with them. Those within 0.3 eV can differ, since a flatter band nearby can outweigh that state.", "The rest of the states lies in shells that aren't named, such as most elements' outer s, or in no orbital, as between the atoms."], "caution": "Some of these results are doubtful; see the notes after them.", "values": {"filled_shells": {"C 2p": {"electrons_per_atom": 2.7, "centre_eV": -5.32, "lower_mark_eV": -9.2, "upper_mark_eV": -1.4}, "H 1s": {"electrons_per_atom": 0.6, "centre_eV": -5.79, "lower_mark_eV": -9.6, "upper_mark_eV": -3.6}, "O 2p": {"electrons_per_atom": 4.7, "centre_eV": -3.59, "lower_mark_eV": -6.9, "upper_mark_eV": -0.5}, "N 2p": {"electrons_per_atom": 3.6, "centre_eV": -5.84, "lower_mark_eV": -10.2, "upper_mark_eV": -0.6}, "S 3p": {"electrons_per_atom": 2.7, "centre_eV": -4.55, "lower_mark_eV": -6.6, "upper_mark_eV": -0.5}, "F 2p": {"electrons_per_atom": 5.3, "centre_eV": -6.05, "lower_mark_eV": -9.3, "upper_mark_eV": -3.4}}, "shares_within_0.3_eV_of_the_valence_band_top_percent": {"C 2p": 37, "O 2p": 28, "N 2p": 16, "S 3p": 10, "F 2p": 3, "H 1s": 1, "the rest": 5}, "shares_within_0.3_eV_of_the_conduction_band_bottom_percent": {"C 2p": 62, "O 2p": 33, "N 2p": 1, "the rest": 3}, "shares_of_the_highest_filled_state_percent": {"C 2p": 53, "N 2p": 28, "O 2p": 13, "F 2p": 5, "the rest": 1}, "shares_of_the_lowest_empty_state_percent": {"C 2p": 63, "O 2p": 32, "N 2p": 1, "the rest": 3}}, "structure": {"cell": {"a": 8.143, "b": 8.197, "c": 8.634, "alpha": 90.29, "beta": 117.3, "gamma": 97.72}, "sites": [["C", "2i", 0.0168, 0.2301, 0.4495], ["C", "2i", 0.0739, 0.0141, 0.2424], ["C", "2i", 0.1081, 0.9869, 0.7874], ["C", "2i", 0.134, 0.8768, 0.6806], ["C", "2i", 0.1963, 0.2349, 0.4706], ["C", "2i", 0.2242, 0.1228, 0.366], ["C", "2i", 0.2308, 0.7123, 0.5167], ["C", "2i", 0.2799, 0.4129, 0.1201], ["C", "2i", 0.302, 0.8442, 0.6743], ["C", "2i", 0.414, 0.726, 0.1056], ["H", "2i", 0.0492, 0.4056, 0.6491], ["H", "2i", 0.1735, 0.3048, 0.0577], ["H", "2i", 0.224, 0.0691, 0.8888], ["H", "2i", 0.2804, 0.4546, 0.2406], ["H", "2i", 0.312, 0.323, 0.5633], ["H", "2i", 0.362, 0.1227, 0.3764], ["H", "2i", 0.4052, 0.836, 0.0344], ["H", "2i", 0.4181, 0.3886, 0.1453], ["H", "2i", 0.4057, 0.755, 0.225], ["H", "2i", 0.4598, 0.3261, 0.8675], ["O", "2i", 0.2456, 0.5224, 0.8199], ["O", "2i", 0.3279, 0.6569, 0.4627], ["O", "2i", 0.4653, 0.8992, 0.7666], ["N", "2i", 0.0429, 0.6766, 0.4554], ["S", "2i", 0.2168, 0.5742, 0.9744], ["F", "2i", 0.1074, 0.9057, 0.1455]], "relaxed_in": "r²SCAN+rVV10", "starting_structure": "a measured one from the Crystallography Open Database"}, "ground_state": {"method": "r²SCAN+rVV10", "program": "our DFT code", "energy_above_hull_meV_per_atom": 273, "magnetic_order": "none"}, "notes_on_the_results": {"notes": ["What a shell has below the lowest energy that is counted, as in the 2s bands of N, O and F, is left out, so its count can be short. That limit may run through a band here, so the marks and centres of N 2p may depend on it.", "The remaining notes are on the crystal's structure and ground state.", "Its volume ends 5% smaller than in the measured structure from which it began. The calculation leaves out thermal and zero-point expansion.", "In our tests on crystals of molecules, so narrow a gap in r²SCAN+rVV10 was typically 25 to 40% narrower than HSE06's, which may itself be too narrow."]}, "run_times": {"this_property": ["Our DFT code, r²SCAN+rVV10 single point with density of states (52 atoms, 48 k-points, 448-point k-mesh for the density of states): 1.7 min on 16 vCPUs (AMD EPYC)."]}}